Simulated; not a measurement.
{"material": "amorphous SiO₂/largely crystalline HfO₂ with an oxide layer of 75% Be and 25% Sr", "family": "dipole layers between amorphous silica and largely crystalline hafnia", "design": {"dopant": "Be", "codopant": "Sr", "share": 25}, "added_cations_1e14_per_cm2": {"Be": 5.44, "Sr": 1.81}, "method": "Learned potentials made this structure. NEP89 quenched the two films, and PET-MAD relaxed them, and then, with every mass set to 25 u, melted the middle of the stack at 5000 K, held it at 3200 K for 4.5 ps, cooled it to 1400 K in 9 ps and then to 100 K, and relaxed it. r²SCAN at 500 eV (PAW, Γ point, dipole correction) then relaxed it for up to 12 steps, towards 0.12 eV/Å. Atoms tagged 0 stayed where the potentials put them, and those tagged 2 moved as one body. The undoped stacks' and crystalline oxides' values were calculated beforehand in the DFT code, with the same PAW files. A threshold shift is the vacuum step of a blank, which is the same stack with a layer of HfO₂, less this stack's.", "check_against_measurements": "This method missed its check: for six elements, differences between mean shifts were 0.32 V off, where 0.25 was allowed and predicting no change gives 0.44. That supports a large change's direction, and not its size. The other quantities are unchecked. No measured shift was compared for Be. Measured with Sr alone, in other stacks: the most negative of five caps of unknown dose (Kirsch et al., Applied Physics Letters, 2008), whose shifts were 0.25 to 0.6 V in size (Sivasubramani et al., VLSI Symposium 2007).", "limits": "There is no silicon channel, gate metal or fixed charge, and the layer was put at the interface by hand. The potentials have no explicit long-range electrostatics. PET-MAD's energies favour large dipoles more than r²SCAN's do, so it probably exaggerates differences between layers. The slab's free faces can set its gap. The melt's height is fixed by an assumed volume for each oxide, which the added thickness mostly repeats.", "note": "This is one small glass. Its step scatters from glass to glass by 0.6 to 1.2 V, depending on the layer, so only the mean of many is a prediction. A state's shares are as the DFT code divides it among the atoms, and another division would give other shares.", "zero_of_the_shifts": "The blank only adds HfO₂ to HfO₂, which should shift nothing, yet its vacuum step lies 0.26 ± 0.05 V from that of the stack with no layer, for an unknown cause. So the zero of these shifts is unsure by about that much, and those from the blank were mostly more negative than the measured ones.", "threshold_shift_of_all_cells_V": {"mean": -0.321, "standard_error": 0.072, "cells": 128, "mean_from_the_stack_with_no_layer": -0.056}, "r2SCAN": {"vacuum_step_hafnia_less_silica_eV": -1.215, "slab_gap_eV": 4.383, "highest_filled_state_shares": {"O": 0.95, "Si": 0.02, "Hf": 0.01, "Be": 0.01, "Sr": 0.01}, "lowest_empty_state_shares": {"O": 0.4, "Si": 0.01, "Hf": 0.59, "Be": 0.0, "Sr": 0.0}, "threshold_shift_V": -0.2, "largest_force_left_eV_per_angstrom": 0.639, "dopants": {"Be": {"effective_coordination_number": 3.38, "oxygen_bond_angstrom": 1.594, "share_of_its_oxygens_on_Si": 0.47, "share_of_its_oxygens_on_Hf": 0.68}, "Sr": {"effective_coordination_number": 6.1, "oxygen_bond_angstrom": 2.664, "share_of_its_oxygens_on_Si": 0.93, "share_of_its_oxygens_on_Hf": 0.43}}, "Si_O_Si_bridges": 39, "oxygens_on_one_Si": 18, "O_O_bonds": 0}, "structure_from_the_learned_potentials": {"cell_angstrom": [10.5, 10.5, 28.0], "elements": "O O O O O Si Si O Si Si Si O Si Si O O O Si O Si Si O O Si Si Si O O O O O Si O O O O O O O O Si O O O Si O O O O O O O O Si O O O Si Si O Si Si Si O Si O Si O O O O O Hf O O O Hf O Hf O O O O O O O Hf O O O Hf Hf O O O O Hf O O O O O O Hf Hf O Hf O Hf O O Hf O O Hf Hf O O Hf O Hf O Hf O Hf O Hf O O Hf O Hf O O Hf O O O O O O O Hf Hf O Be O Be Be O O O Be O Sr Be O Be Sr O", "tags": "1010110000001111001011010011000100110011101000010101110010110100101101102112222212121122122122212121111111122221112221122112111222121212212112111111111111111111", "positions_angstrom": [[9.882, 7.366, 10.786], [6.463, 9.793, 5.411], [8.847, 5.932, 12.766], [7.145, 3.904, 5.792], [4.68, 6.941, 11.145], [9.353, 0.754, 9.185], [5.062, 9.721, 6.249], [4.737, 3.018, 6.335], [2.286, 0.317, 6.329], [1.471, 7.931, 7.598], [6.609, 5.971, 8.684], [3.157, 4.156, 8.065], [0.208, 3.828, 14.755], [9.792, 5.855, 11.415], [1.264, 8.182, 9.187], [3.319, 5.169, 12.559], [5.326, 6.929, 8.31], [5.747, 4.28, 6.527], [3.772, 8.047, 16.574], [3.699, 2.698, 7.525], [0.352, 8.664, 10.453], [4.79, 4.093, 10.63], [3.79, 0.089, 5.693], [3.967, 5.466, 11.123], [8.681, 3.822, 6.36], [6.807, 9.943, 8.679], [9.941, 9.972, 9.962], [5.218, 7.313, 14.283], [4.597, 8.189, 6.14], [6.177, 4.528, 8.078], [0.676, 4.201, 8.704], [4.086, 2.614, 10.26], [8.748, 3.639, 7.98], [8.982, 10.395, 5.472], [2.814, 5.558, 15.636], [6.903, 6.371, 10.242], [1.889, 9.407, 7.041], [8.011, 6.479, 7.964], [9.794, 2.18, 9.924], [7.703, 0.697, 9.215], [2.152, 4.362, 9.297], [4.516, 2.015, 8.744], [7.953, 5.627, 15.522], [9.978, 0.842, 7.688], [9.97, 1.032, 6.072], [5.452, 10.163, 7.788], [8.366, 7.775, 5.649], [2.448, 3.029, 10.219], [2.732, 6.909, 7.346], [1.759, 3.318, 14.765], [0.962, 0.732, 5.465], [2.335, 9.155, 14.545], [4.047, 1.553, 11.428], [2.098, 0.255, 14.836], [9.45, 2.54, 5.713], [2.49, 1.681, 7.202], [5.794, 9.79, 14.685], [7.912, 9.303, 5.99], [6.358, 8.378, 13.903], [6.345, 8.962, 9.893], [9.066, 6.73, 6.704], [6.114, 7.68, 10.872], [4.341, 6.862, 7.0], [4.889, 5.607, 6.095], [6.526, 0.798, 14.476], [9.337, 5.275, 6.022], [9.715, 3.705, 9.268], [6.564, 8.325, 12.3], [0.046, 7.358, 7.034], [2.732, 5.663, 10.044], [9.152, 4.736, 10.375], [7.828, 9.237, 7.624], [9.593, 9.134, 21.049], [6.931, 4.095, 17.945], [5.802, 1.57, 13.281], [0.206, 0.384, 20.769], [6.924, 7.384, 22.14], [5.773, 2.134, 22.579], [4.333, 2.132, 21.059], [2.965, 9.126, 22.521], [9.39, 9.241, 19.002], [0.521, 5.634, 22.585], [9.309, 6.149, 18.514], [5.773, 5.637, 22.579], [7.798, 8.258, 14.604], [7.24, 10.008, 17.105], [6.925, 3.885, 22.145], [2.964, 5.629, 22.533], [1.718, 9.05, 18.458], [0.206, 3.882, 20.772], [9.59, 2.134, 21.052], [3.1, 7.437, 18.398], [2.928, 0.382, 20.574], [5.453, 3.882, 20.763], [2.964, 2.125, 22.538], [1.997, 0.729, 16.44], [9.592, 5.634, 21.048], [1.336, 4.067, 17.294], [0.521, 2.132, 22.589], [9.721, 8.101, 16.3], [4.594, 0.47, 17.124], [4.181, 2.181, 18.956], [0.244, 5.452, 15.213], [5.553, 2.3, 17.353], [10.417, 7.811, 18.075], [8.092, 0.538, 14.155], [0.303, 2.147, 17.246], [5.454, 7.38, 20.754], [4.336, 5.63, 21.058], [2.931, 7.37, 20.573], [8.212, 2.138, 22.517], [9.455, 9.901, 15.049], [3.946, 3.441, 16.69], [1.468, 6.61, 17.575], [1.673, 7.38, 22.158], [1.671, 3.879, 22.165], [8.181, 3.884, 20.56], [9.739, 0.449, 16.854], [3.289, 7.264, 14.726], [8.181, 0.388, 20.56], [6.922, 0.385, 22.142], [10.23, 8.496, 13.811], [9.31, 6.812, 14.511], [8.212, 9.135, 22.51], [2.912, 3.76, 18.477], [1.712, 1.95, 18.698], [5.518, 9.073, 17.083], [2.928, 3.872, 20.581], [0.522, 9.132, 22.586], [4.338, 9.13, 21.051], [9.744, 3.155, 15.892], [1.673, 0.38, 22.16], [9.383, 2.28, 18.785], [0.209, 7.385, 20.764], [7.622, 5.872, 17.44], [5.773, 9.134, 22.572], [8.213, 5.638, 22.512], [0.538, 0.513, 14.352], [8.183, 7.382, 20.557], [6.334, 7.323, 17.571], [3.826, 5.577, 18.878], [5.451, 0.384, 20.757], [8.37, 0.393, 18.413], [2.89, 0.307, 18.332], [6.918, 1.813, 18.758], [1.198, 8.53, 13.151], [10.005, 3.419, 13.382], [1.906, 5.809, 12.529], [1.381, 5.477, 16.461], [6.529, 1.92, 15.664], [4.343, 9.118, 18.871], [0.735, 5.252, 11.77], [4.324, 1.344, 12.909], [1.873, 7.104, 13.312], [1.254, 2.079, 12.311], [7.744, 3.178, 18.991], [3.122, 1.06, 13.871], [2.913, 3.991, 15.588], [7.721, 3.625, 13.895], [1.188, 9.164, 11.717]]}, "structure_after_r2SCAN": {"cell_angstrom": [10.5, 10.5, 28.0], "elements": "O O O O O Si Si O Si Si Si O Si Si O O O Si O Si Si O O Si Si Si O O O O O Si O O O O O O O O Si O O O Si O O O O O O O O Si O O O Si Si O Si Si Si O Si O Si O O O O O Hf O O O Hf O Hf O O O O O O O Hf O O O Hf Hf O O O O Hf O O O O O O Hf Hf O Hf O Hf O O Hf O O Hf Hf O O Hf O Hf O Hf O Hf O Hf O O Hf O Hf O O Hf O O O O O O O Hf Hf O Be O Be Be O O O Be O Sr Be O Be Sr O", "tags": "1010110000001111001011010011000100110011101000010101110010110100101101102112222212121122122122212121111111122221112221122112111222121212212112111111111111111111", "positions_angstrom": [[9.798, 7.344, 10.718], [6.463, 9.793, 5.411], [9.018, 5.698, 12.712], [7.145, 3.904, 5.792], [4.725, 6.982, 11.11], [9.386, 0.73, 9.196], [5.062, 9.721, 6.249], [4.737, 3.018, 6.335], [2.286, 0.317, 6.329], [1.471, 7.931, 7.598], [6.609, 5.971, 8.684], [3.157, 4.156, 8.065], [0.551, 3.334, 14.556], [9.789, 5.793, 11.283], [1.262, 8.159, 9.182], [3.309, 5.432, 12.58], [5.326, 6.929, 8.31], [5.747, 4.28, 6.527], [4.045, 7.582, 16.333], [3.699, 2.698, 7.525], [0.358, 8.578, 10.463], [4.745, 4.072, 10.736], [3.79, 0.089, 5.693], [3.992, 5.524, 11.104], [8.681, 3.822, 6.36], [6.807, 9.943, 8.679], [10.078, 10.021, 10.046], [5.33, 6.896, 14.043], [4.597, 8.189, 6.14], [6.177, 4.528, 8.078], [0.676, 4.201, 8.704], [4.06, 2.601, 10.266], [8.748, 3.639, 7.98], [8.982, 10.395, 5.472], [3.05, 5.111, 15.483], [6.92, 6.327, 10.233], [1.889, 9.407, 7.041], [8.011, 6.479, 7.964], [9.831, 2.157, 9.901], [7.742, 0.655, 9.248], [2.148, 4.361, 9.313], [4.516, 2.015, 8.744], [8.31, 5.203, 15.444], [9.978, 0.842, 7.688], [9.97, 1.032, 6.072], [5.452, 10.163, 7.788], [8.366, 7.775, 5.649], [2.434, 3.019, 10.218], [2.732, 6.909, 7.346], [2.084, 2.829, 14.692], [0.962, 0.732, 5.465], [2.406, 8.694, 14.378], [3.988, 1.455, 11.35], [2.197, -0.198, 14.698], [9.45, 2.54, 5.713], [2.49, 1.681, 7.202], [5.942, 9.357, 14.629], [7.912, 9.303, 5.99], [6.524, 7.951, 13.846], [6.372, 8.951, 9.889], [9.066, 6.73, 6.704], [6.186, 7.659, 10.854], [4.341, 6.862, 7.0], [4.889, 5.607, 6.095], [6.598, 0.381, 14.28], [9.337, 5.275, 6.022], [9.728, 3.674, 9.247], [6.753, 8.198, 12.261], [0.046, 7.358, 7.034], [2.816, 5.673, 9.986], [9.07, 4.707, 10.283], [7.828, 9.237, 7.624], [9.832, 8.662, 20.879], [7.22, 3.633, 17.764], [5.836, 1.002, 13.042], [0.445, -0.088, 20.6], [7.164, 6.912, 21.97], [6.012, 1.662, 22.409], [4.573, 1.66, 20.89], [3.204, 8.653, 22.352], [9.624, 8.764, 18.84], [0.76, 5.162, 22.415], [9.589, 5.679, 18.382], [6.013, 5.165, 22.409], [7.908, 7.764, 14.624], [7.574, 9.57, 16.838], [7.164, 3.412, 21.975], [3.203, 5.157, 22.363], [1.996, 8.566, 18.31], [0.446, 3.41, 20.603], [9.829, 1.662, 20.882], [3.402, 6.965, 18.184], [3.167, -0.09, 20.404], [5.692, 3.41, 20.594], [3.204, 1.652, 22.368], [2.252, 0.246, 16.298], [9.831, 5.162, 20.878], [1.537, 3.627, 17.21], [0.76, 1.659, 22.419], [10.003, 7.669, 16.184], [4.885, 0.015, 17.01], [4.433, 1.735, 18.798], [0.479, 4.905, 15.133], [5.799, 1.874, 17.215], [10.709, 7.348, 17.959], [8.179, 0.169, 14.014], [0.565, 1.707, 17.099], [5.694, 6.908, 20.584], [4.575, 5.158, 20.889], [3.17, 6.898, 20.404], [8.451, 1.666, 22.347], [9.439, 9.517, 15.044], [4.202, 3.022, 16.558], [1.74, 6.159, 17.399], [1.912, 6.907, 21.989], [1.911, 3.407, 21.995], [8.42, 3.412, 20.39], [10.022, 0.005, 16.792], [3.376, 6.796, 14.506], [8.42, -0.084, 20.39], [7.161, -0.087, 21.973], [10.138, 8.311, 13.66], [9.689, 6.44, 14.437], [8.451, 8.663, 22.34], [3.146, 3.301, 18.33], [1.973, 1.473, 18.536], [5.793, 8.627, 16.856], [3.168, 3.4, 20.411], [0.761, 8.66, 22.416], [4.577, 8.658, 20.881], [10.034, 2.578, 15.613], [1.913, -0.092, 21.991], [9.615, 1.845, 18.625], [0.448, 6.913, 20.595], [7.89, 5.441, 17.32], [6.012, 8.662, 22.403], [8.452, 5.166, 22.342], [0.631, 0.1, 14.312], [8.422, 6.91, 20.388], [6.586, 6.896, 17.44], [4.083, 5.109, 18.718], [5.69, -0.088, 20.588], [8.624, -0.071, 18.262], [3.154, -0.17, 18.17], [7.174, 1.35, 18.589], [1.155, 8.24, 13.207], [10.417, 3.048, 13.122], [1.748, 5.634, 12.501], [1.604, 4.994, 16.33], [6.6, 1.552, 15.424], [4.61, 8.641, 18.684], [0.799, 5.23, 11.389], [4.352, 0.951, 12.741], [1.406, 6.645, 13.574], [1.265, 1.271, 12.019], [8.031, 2.703, 18.812], [3.177, 0.542, 13.648], [3.208, 3.558, 15.453], [8.128, 3.177, 13.919], [1.268, 8.914, 11.747]]}, "run_times": ["melt and quench of 2 cells with the learned potential PET-MAD, 64 runs (160 atoms): 2,404 to 5,234 s each on 4 vCPUs (AMD EPYC, Intel Xeon).", "r²SCAN relaxation, 128 runs (160 atoms): 104 to 851 s each on 16 vCPUs (AMD EPYC, Intel Xeon).", "HSE06 single point, 4 runs (160 atoms): 372 to 573 s each on 16 vCPUs (AMD EPYC, Intel Xeon)."]}